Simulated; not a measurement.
{"formula": "C20H14ClNO2", "space_group": "P-1", "property": "effective masses", "method": {"name": "r²SCAN+rVV10 without spin–orbit coupling or phonons, as the bare bands' conductivity masses, averaged over each edge's carriers at 300 K", "program": "The DFT code and BoltzTraP2 26.3.1"}, "notes": ["A carrier's mass is the harmonic mean over directions.", "The distance to the next band is the least at one k-point, among the states within 0.1 eV of the edge.", "A density-of-states mass gives the effective density of states at 300 K, and can lie under the conductivity mass where a band isn't parabolic.", "Values are capped at 50 mₑ. A heavier mass is only rough, and the interpolation's noise can make it far too light.", "Coordinates of k are in the reciprocal axes of the conventional cell.", "The remaining notes are on the crystal's structure and ground state.", "In a crystal of molecules, the gap in r²SCAN+rVV10 was typically 35 to 45% narrower than by G₀W₀ in our tests."], "values": {"electron_mass_mₑ": 13, "electron_masses_by_direction_mₑ": {"at 2° from a": 4.8, "at 10° from [01−1]": "over 50", "at 3° from [011]": "over 50"}, "electron_density_of_states_mass_mₑ": 9.5, "effective_density_of_conduction_states_at_300_K_per_cm3": 7.3e+20, "conduction_bottom_at": "zone-boundary point k = (0.5, 0.5, 0)", "distance_to_the_next_conduction_band_eV": 0.01, "hole_mass_mₑ": 10, "hole_masses_by_direction_mₑ": {"at 2° from a": 4.0, "at 5° from c": 23, "normal to the ac plane": "over 50"}, "hole_density_of_states_mass_mₑ": 7.6, "effective_density_of_valence_states_at_300_K_per_cm3": 5.2e+20, "valence_top_at": "zone-boundary point k = (0.5, 0.5, 0)", "distance_to_the_next_valence_band_eV": 0.21}, "structure": {"cell": {"a": 7.216, "b": 10.661, "c": 10.425, "alpha": 74.58, "beta": 92.82, "gamma": 83.12}, "sites": [["C", "2i", 0.0252, 0.1196, 0.3376], ["C", "2i", 0.1133, -0.0077, 0.3524], ["C", "2i", 0.132, 0.221, 0.3283], ["C", "2i", 0.1618, 0.331, 0.9764], ["C", "2i", 0.1848, 0.4146, 0.8539], ["C", "2i", 0.1815, 0.1955, 0.9922], ["C", "2i", 0.223, 0.6341, 0.35], ["C", "2i", 0.2222, 0.3656, 0.7439], ["C", "2i", 0.236, 0.7099, 0.2212], ["C", "2i", 0.2201, 0.144, 0.8862], ["C", "2i", 0.2415, 0.4548, 0.6169], ["C", "2i", 0.2374, 0.2282, 0.7609], ["C", "2i", 0.2826, 0.4984, 0.3869], ["C", "2i", 0.3077, 0.9665, 0.3571], ["C", "2i", 0.3079, 0.6504, 0.1273], ["C", "2i", 0.3276, 0.1954, 0.3343], ["C", "2i", 0.3587, 0.4414, 0.291], ["C", "2i", 0.3714, 0.5169, 0.1617], ["C", "2i", 0.4147, 0.0675, 0.3479], ["C", "2i", 0.4461, 0.2998, 0.3274], ["H", "2i", 0.0277, 0.9139, 0.3611], ["H", "2i", 0.0644, 0.3202, 0.3174], ["H", "2i", 0.1258, 0.8604, 0.6649], ["H", "2i", 0.1294, 0.3697, 0.06], ["H", "2i", 0.162, 0.6808, 0.4216], ["H", "2i", 0.1749, 0.5199, 0.8403], ["H", "2i", 0.1656, 0.1298, 0.0889], ["H", "2i", 0.1868, 0.8142, 0.1921], ["H", "2i", 0.236, 0.5585, 0.6139], ["H", "2i", 0.235, 0.039, 0.8977], ["H", "2i", 0.2732, 0.2547, 0.5779], ["H", "2i", 0.3769, 0.8678, 0.3688], ["H", "2i", 0.4304, 0.4709, 0.0893], ["H", "2i", 0.4342, 0.9518, 0.6483], ["O", "2i", 0.2651, 0.1777, 0.6576], ["O", "2i", 0.3828, 0.7241, 0.6546], ["N", "2i", 0.2693, 0.4131, 0.5125], ["Cl", "2i", 0.317, 0.7432, 0.9643]], "relaxed_in": "r²SCAN+rVV10", "starting_structure": "a measured one from the Crystallography Open Database"}, "ground_state": {"method": "r²SCAN+rVV10", "program": "dft", "energy_above_hull_meV_per_atom": 250, "magnetic_order": "none"}, "notes_on_the_results": {"notes": ["Electrons, whose edge lies at the zone-boundary point k = (0.5, 0.5, 0): 4.76 mₑ at 2° from a, 60 at 10° from [01−1] and 170 at 3° from [011], with a harmonic mean of 12.9. Their density-of-states mass, with all bands and valleys, is 9.47 mₑ. At the edge's own wavevector, the next band lies 0.10 eV higher. Among the states within 0.1 eV of the edge, that vertical distance falls to about 0.01 eV.", "Holes, whose edge lies at the zone-boundary point k = (0.5, 0.5, 0): 3.98 mₑ at 2° from a, 23.1 at 5° from c and 320 normal to the ac plane, with a harmonic mean of 10.1. Their density-of-states mass, with all bands and valleys, is 7.59 mₑ. At the edge's own wavevector, the next band lies 0.43 eV lower. Among the states within 0.1 eV of the edge, that vertical distance falls to about 0.21 eV.", "The remaining notes are on the crystal's structure and ground state.", "Its volume ends 7% smaller than in the measured structure from which it began. The calculation leaves out thermal and zero-point expansion."], "on_the_method": {"known_error": "We have no test on crystals of molecules or on bands as narrow as its electrons' and holes', whose masses depend strongly on the functional, and whose real carriers often hop as small polarons."}}, "run_times": {"this_property": ["r²SCAN+rVV10 single point with band energies, 4 runs (76 atoms, 18 k-points): from 17 s (bands at 38 k-points) to 83 s (bands at 320 k-points) on 16 vCPUs, summing to 3.7 min.", "BoltzTraP2, band interpolation and Boltzmann transport (76 atoms, 6 bands, 278 irreducible k-points): 3 s on 4 vCPUs (AMD EPYC).", "Together these used 60 vCPU-minutes."]}}